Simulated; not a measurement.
{"formula": "TlCoInCl6", "space_group": "C2", "property": "refractive index and optical absorption", "method": {"name": "r²SCAN+U+rVV10 by independent particles, moved to HSE06's gap, without excitons, local fields, phonons or spin–orbit coupling", "program": "dft", "known_error": "We have no test on magnets, and in our tests on 54 other crystals with direct gaps over 1.2 eV, it missed the refractive index measured below the gap by 3% on average."}, "notes": ["In a magnet one shift for all transitions is crude, and those within an ion's own shell, which colour many such crystals, are missing. If p, d or f levels of Tl form a band edge, spin–orbit coupling mixes them, which can brighten a weak or forbidden transition, though not one that parity forbids, and can shrink the spread between polarisations.", "The onsets share the error of HSE06's gap. In our tests on 44 magnetic insulators of 3d metals, HSE06 missed the measured gap, mostly an edge of absorption, by 0.7 eV on average, and was usually too wide.", "The remaining notes are on the crystal's structure and ground state.", "The crystal's structure is within 0.1 Å of space group P312.", "In our tests on five chlorides and bromides, the gap in r²SCAN with a U was up to 1.5 eV too narrow.", "r²SCAN+U+rVV10 can choose the wrong magnetic order, or give one to a crystal that really has none.", "With a U, an order of the d orbitals can distort a crystal far more than it really does."], "caution": "The crystal's structure or ground state is in some doubt; see the notes after the results.", "values": {"refractive_index_at_long_wavelengths": 1.84, "electronic_permittivity": 3.38, "refractive_index_at_589_nm": 1.88, "refractive_index_at_589_nm_by_polarisation": {"along a": 1.87, "along b": 1.88, "along c": 1.89}, "birefringence_at_long_wavelengths": 0.01, "birefringence_at_589_nm": 0.011, "abbe_number": 29, "onset_of_direct_absorption_at_1_per_μm_eV": 4.11, "onset_above_band_gap_eV": 0.35, "onset_of_direct_absorption_at_10_per_μm_eV": 4.84, "direct_absorption_at_589_nm_per_μm": 0, "efficiency_of_an_ideal_solar_cell_0.5_μm_thick_by_direct_absorption_percent": 0.1}, "structure": {"cell": {"a": 6.426, "b": 11.189, "c": 6.962, "beta": 90.16}, "sites": [["Tl", "2a", 0, 0, 0], ["Co", "2b", 0, 0.6666, 0.5], ["In", "2b", 0, 0.3336, 0.5], ["Cl", "4c", 0.1243, 0.5042, 0.7078], ["Cl", "4c", 0.1774, 0.813, 0.7042], ["Cl", "4c", 0.1904, 0.1826, 0.705]], "relaxed_in": "r²SCAN+U+rVV10 (U = 2.3 eV on Co)", "starting_structure": "a calculated one from the Alexandria database"}, "ground_state": {"method": "r²SCAN+U+rVV10", "program": "dft", "energy_above_hull_meV_per_atom": 24, "magnetic_order": "antiferromagnetic", "kind_of_order_is_decided_in_this_method": false}, "notes_on_the_results": {"notes": ["Every transition is moved up by 0.88 eV, which makes the least direct gap 3.78 eV, as in HSE06. The band gap in HSE06 is 3.76 eV, and without phonons nothing is absorbed between the two.", "The transition across r²SCAN+U+rVV10's least direct gap is weak: its Kane energy 2|p|²/m is 0.03 eV, as a mean over polarisations. The first transition at that point whose mean Kane energy is 1 eV or more lies 2.20 eV higher.", "Direct absorption that is under 1 per μm, but can still matter in a thick piece, begins at the least direct gap of 3.78 eV.", "Some polarisation reaches 1 per μm at 3.91 eV, and at 4.53 eV all of them do, a spread of 0.62 eV. The first polarisation lies nearly perpendicular to the ab plane and the last at 30° from c, 37° apart. In between, the strongest absorption falls back to 0.86 per μm, at 4.35 eV.", "Up to 11 eV, the mean ε₂, smoothed by 0.1 eV, has peaks of 4.2 at 7.3 eV and 4.1 at 10.3 eV.", "The remaining notes are on the crystal's structure and ground state.", "The crystal's relaxation began in space group P312 with 9 atoms in the primitive cell, and didn't keep that symmetry.", "The magnetic order is undecided, since the lowest states are too close to rank with confidence.", "The gap depends on the order: in r²SCAN+U+rVV10 and on the same k-points, another state, with a net moment of 3.0 μB per formula unit, has a gap that is 0.18 eV narrower."]}, "run_times": {"this_property": ["HSE06 single point with band energies (18 atoms, 18 k-points, bands at 9 k-points, spin-polarised): 2.2 min on 32 vCPUs (Intel Xeon).", "r²SCAN+U+rVV10 single point with independent-particle optics (18 atoms, 72 k-points, 36-point k-mesh for the optics, 184 bands, k·p interpolation between the k-points, spin-polarised): 87 s on 16 vCPUs (AMD EPYC).", "r²SCAN+U+rVV10 single point with independent-particle optics (18 atoms, 72 k-points, 1 k-point for the optics, 49 empty bands, spin-polarised): 7.1 min on 16 vCPUs (Intel Xeon).", "Together these used 3.4 vCPU-hours."]}}